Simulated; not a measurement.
{"formula": "BaIr2P2", "space_group": "I4/mmm", "property": "electron–phonon coupling and superconductivity", "method": {"name": "Harmonic phonons and their coupling to the electrons by linear response in PBEsol, with spin–orbit coupling, and then the isotropic Eliashberg equations, with an assumed μ* of 0.13, the conventional value (arXiv:cond-mat/9604124), which we take at the phonons' root mean square energy", "program": "dft", "known_error": "In our tests on 11 heavy superconductors it gave 0.4 to 3.4 times the measured transition temperatures, and typically 0.8 times."}, "notes": ["The mesh of phonons stands for a supercell 11 Å wide. The electrons' smearing of 0.4 eV, with which the phonons were calculated, can hide a weak charge-density wave. For the sums over the Fermi surface, the phonons and their coupling were interpolated onto a much denser mesh.", "Our own script gets the gap at 0 K, which is Δ and not 2Δ, from the isotropic transition by Mitrović's fit, the coherence length from that gap, and the penetration depth from λ and the plasma energy, as means over directions for a crystal without defects.", "It's in PBEsol since we don't run r²SCAN's linear response with spin–orbit coupling.", "The remaining notes are on the crystal's structure and ground state.", "A real form can lie above another if it is made at high pressure or temperature. DFT can also misrank two forms, as r²SCAN puts rutile above anatase, and hcp Co above bcc."], "caution": "Some of these results are doubtful; see the notes after them.", "values": {"electron_phonon_coupling_lambda": 0.58, "lambda_by_the_element_that_moves": {"Ba": 0.14, "Ir": 0.29, "P": 0.16}, "three_lowest_branches_share_of_lambda_percent": 34, "most_strongly_coupled_share_of_the_zone_that_gives_half_of_lambda_percent": 45, "superconducting_temperature_K": 2.1, "superconducting_temperature_at_other_mu_star_K": {"0.10": 3.1, "0.16": 1.3}, "superconducting_temperature_anisotropic_K": 2.2, "superconducting_temperature_by_mcmillans_formula_K": 2.5, "superconducting_temperature_by_allen_and_dynes_formula_K": 2.5, "superconducting_gap_meV": 0.32, "gap_spread_percent": 41, "london_penetration_depth_nm": 61, "coherence_length_nm": 200, "sommerfeld_coefficient_with_phonon_enhancement_mJ_per_K2_per_mol_of_formula_units": 9.8, "states_of_both_spins_at_fermi_level_per_eV_per_atom": 0.53, "plasma_energy_eV": 4.1, "root_mean_square_fermi_speed_1e6_m_per_s": 0.48, "coupling_weighted_logarithmic_mean_phonon_energy_meV": 15, "coupling_weighted_root_mean_square_phonon_energy_meV": 23, "lambda_times_mean_square_phonon_energy_meV2": 300, "phonon_energy_below_which_half_of_lambda_lies_meV": 13, "highest_phonon_energy_meV": 53}, "structure": {"cell": {"a": 3.958, "c": 12.758}, "sites": [["Ba", "2a", 0, 0, 0], ["Ir", "4d", 0, 0.5, 0.25], ["P", "4e", 0, 0, 0.3504]], "relaxed_in": "r²SCAN", "starting_structure": "a measured one from the Crystallography Open Database"}, "measured": ["The measured superconducting critical temperature is 2.1 K, by resistivity and magnetisation, on a polycrystal (Hirai et al., arXiv:1803.07235, 2018)."], "ground_state": {"method": "r²SCAN", "program": "dft", "energy_above_hull_meV_per_atom": 28, "magnetic_order": "none"}, "notes_on_the_results": {"notes": ["The values aren't for the structure given, but for the one to which it relaxes again in PBEsol without spin–orbit coupling, where its volume is 2.9% smaller.", "The density of states is averaged over much less than 0.1 eV, and a mean over that range differs from it.", "The anisotropic transition temperature is from equations that let the gap vary over the Fermi surface, and follow the density of states away from the Fermi level. At a quarter of that temperature, the middle 90% of the states at the Fermi level have gaps of 0.26 to 0.39 meV, a spread of 41% of their mean.", "With an eighth of the points on the mesh for the Fermi surface, λ comes out within 1%, and the transition within 0.1 K. The full mesh's density of states is within 3% of the converged one. The phonons' own mesh wasn't refined. At q = (0.5, 0, 0.5) in the reciprocal axes of the cell that is given, where a distortion would double the primitive cell, the phonons are merely interpolated, so an instability there could be missed.", "The remaining notes are on the crystal's structure and ground state.", "The crystal lies 28 meV per atom above another structure of this formula, one from Alexandria in space group C2/c."]}, "run_times": {"this_property": ["PBEsol single point, 2 runs (5 atoms): 2 s (100 k-points) and 7 s (972 k-points) on 4 vCPUs (Intel Xeon 6975P-C).", "PBEsol relaxation (5 atoms, 400 k-points, 5 steps): 7 s on 4 vCPUs (AMD EPYC 9R45).", "PBEsol+SOC DFPT electron–phonon coupling with its ground state, Boltzmann resistivity and Eliashberg equations (5 atoms, 432 k-points, 16-point q-mesh, 8,192-point fine k- and q-mesh): 1.9 h on 60 vCPUs (AMD EPYC).", "Together these used 112 vCPU-hours."]}}